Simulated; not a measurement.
{"formula": "VCoRuSi", "space_group": "F-43m", "property": "magnetocrystalline anisotropy and orbital moments", "method": {"name": "r²SCAN with spin–orbit coupling, by second variation with a local stand-in for r²SCAN's exchange–correlation kernel in the spins' response", "program": "dft", "known_error": "We haven't tested its orbital moments against measurements."}, "notes": ["Orbital moments are means over a site's atoms, within atomic spheres, in second variation, and positive where parallel to the atom's spin.", "The finest k-mesh has 729 points, with 40 empty bands and a smearing of 0.1 eV.", "The remaining notes are on the crystal's structure and ground state.", "r²SCAN puts the magnetic metals Cr, Fe and Co too low in energy beside many of their compounds, so one that has been made can seem unstable, most of all where that element is among its competing phases.", "r²SCAN can give a metal moments that are too large, or that the real one lacks, and can choose the wrong order."], "structure": {"cell": {"a": 5.798}, "sites": [["V", "4a", 0, 0, 0], ["Co", "4c", 0.25, 0.25, 0.25], ["Ru", "4d", 0.75, 0.75, 0.75], ["Si", "4b", 0.5, 0.5, 0.5]], "relaxed_in": "r²SCAN", "starting_structure": "a calculated one from the Open Quantum Materials Database"}, "values": {"anisotropy_constant_MJ_per_m3": null, "spin_magnetisation_T": 0.48, "orbital_moments_μB": {"spins along a": {"V": -0.004, "Co": 0.03, "Ru": -0.009}}}, "ground_state": {"method": "r²SCAN", "program": "dft", "energy_above_hull_meV_per_atom": 18, "magnetic_order": "ferromagnetic"}, "notes_on_the_results": {"notes": ["Spin–orbit coupling is added to the collinear state by second variation. In r²SCAN the spin moments within atomic spheres are V 0.54, Co 1.49, Ru 0.06 μB.", "The crystal and its order are cubic, so to second order in the coupling no direction is favoured. The fourth-order constant that is left isn't calculated. In a metal it is usually some hundredths of a MJ/m³, but can be much more where an atom has a large orbital moment."]}, "run_times": {"this_property": ["r²SCAN single point with force-theorem magnetic anisotropy (4 atoms, 9×9×9 k-mesh, spin-polarised): 20 s on 4 vCPUs (AMD EPYC)."]}}